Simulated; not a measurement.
{"formula": "PdTiO4", "space_group": "Cmmm", "property": "phonon spectrum", "method": {"name": "harmonic phonons by finite displacements in r²SCAN", "program": "The DFT code for the forces and phonopy 4.13 for the interpolation, with our own scripts for the force constants and sums", "known_error": "In our tests on crystals that r²SCAN makes metals without moments, the entropy at 298 K was typically 2% from the measured one and at worst 13% too low (13 crystals), the highest optical frequency at Γ, without any longitudinal shift, typically 4% and at worst 14% (14), and the zone's boundary wasn't tested."}, "notes": ["The force constants are from frozen waves at 8 distinct wavevectors, on a superlattice that is at least 10 Å across. The softest waves were calculated again with more k-points.", "The electrons are smeared by 0.15 eV, which weakens any anomaly that comes from the Fermi surface.", "The sums over the modes are given whether or not the crystal survives to each temperature, and leave out anharmonicity, thermal expansion and the electrons' part.", "The k-points can move a metal's low modes far: in our tests a denser mesh raised one by half in one metal, and made a large imaginary one real in another.", "An instability that the Fermi surface causes between the calculated wavevectors could be missed, as could a weak one to a uniform strain.", "The Debye temperature is that of a Debye spectrum with the same mean frequency, and can lie far from the usual one, which rests on the sound waves.", "Wavevectors q are in the reciprocal axes of the conventional cell."], "caution": "Some of these results are doubtful; see the notes after them.", "structure": {"cell": {"a": 6.418, "b": 6.478, "c": 3.035}, "sites": [["Pd", "2a", 0, 0, 0], ["Ti", "2c", 0.5, 0, 0.5], ["O", "4g", 0.3089, 0, 0], ["O", "4j", 0, 0.1965, 0.5]], "relaxed_in": "r²SCAN", "starting_structure": "a calculated one from the Open Quantum Materials Database"}, "values": {"has_imaginary_modes": false, "highest_frequency_cm-1": 792, "optical_frequencies_at_gamma_cm-1": [93, 108, 264, 295, 328, 338, 372, 383, 415, 440, 564, 588, 635, 685, 767], "frequencies_at_zone_boundary_cm-1": {"q = (1, 0, 1/2)": [38, 129, 190, 251, 252, 253, 287, 345, 349, 417, 424, 527, 547, 568, 584, 609, 722, 723], "q = (0, 0, 1/2)": [51, 209, 229, 238, 246, 271, 310, 316, 352, 361, 425, 528, 536, 562, 587, 613, 725, 727], "q = (1, 0, 0)": [75, 99, 129, 145, 216, 273, 283, 284, 308, 328, 399, 444, 446, 566, 588, 639, 711, 761], "q = (1/2, 1/2, 0)": [81, 143, 168, 170, 210, 257, 276, 286, 313, 380, 387, 468, 558, 597, 634, 668, 730, 784], "q = (1/2, 1/2, 1/2)": [90, 167, 191, 225, 230, 278, 292, 313, 346, 425, 438, 539, 555, 597, 604, 650, 656, 682]}, "dispersion_cm-1": {"(ζ, 0, 0)": {"ζ = 0": [0, 0, 0, 93, 108, 264, 295, 328, 338, 372, 383, 415, 440, 564, 588, 635, 685, 767], "ζ = 1/4*": [33, 93, 94, 118, 130, 305, 305, 312, 320, 364, 379, 454, 532, 565, 590, 643, 690, 785], "ζ = 1/2": [72, 76, 117, 161, 185, 276, 282, 293, 298, 360, 361, 467, 564, 587, 636, 652, 714, 774], "ζ = 3/4*": [61, 140, 145, 162, 203, 277, 278, 293, 308, 360, 387, 456, 533, 566, 590, 645, 722, 776], "ζ = 1": [75, 99, 129, 145, 216, 273, 283, 284, 308, 328, 399, 444, 446, 566, 588, 639, 711, 761]}, "(0, ζ, 0)": {"ζ = 0": [0, 0, 0, 93, 108, 264, 295, 328, 338, 372, 383, 415, 440, 564, 588, 635, 685, 767], "ζ = 1/4*": [11, 25, 75, 119, 129, 269, 288, 328, 329, 355, 396, 422, 441, 567, 588, 646, 682, 770], "ζ = 1/2*": [46, 57, 149, 157, 174, 218, 268, 310, 335, 352, 402, 437, 443, 570, 589, 660, 688, 768], "ζ = 3/4*": [78, 82, 150, 156, 214, 240, 254, 305, 314, 343, 400, 444, 445, 567, 588, 641, 710, 763], "ζ = 1": [75, 99, 129, 145, 216, 273, 283, 284, 308, 328, 399, 444, 446, 566, 588, 639, 711, 761]}, "(0, 0, ζ)": {"ζ = 0": [0, 0, 0, 93, 108, 264, 295, 328, 338, 372, 383, 415, 440, 564, 588, 635, 685, 767], "ζ = 1/8*": [66, 74, 137, 139, 204, 260, 281, 321, 365, 368, 398, 420, 442, 567, 591, 624, 692, 755], "ζ = 1/4*": [117, 140, 193, 236, 242, 264, 310, 317, 318, 354, 402, 479, 488, 558, 603, 616, 709, 733], "ζ = 3/8*": [114, 190, 197, 243, 264, 271, 309, 317, 333, 375, 392, 520, 522, 555, 603, 614, 721, 727], "ζ = 1/2": [51, 209, 229, 238, 246, 271, 310, 316, 352, 361, 425, 528, 536, 562, 587, 613, 725, 727]}}, "density_of_states": {"bin_width_cm-1": 40, "percent_of_modes": [0, 1, 3, 6, 7, 7, 10, 9, 8, 5, 5, 3, 2, 5, 9, 6, 3, 5, 3, 2]}, "mean_frequency_cm-1": 397, "mean_frequency_by_element_cm-1": {"Pd": 273, "Ti": 258, "O": 463}, "debye_temperature_of_the_mean_frequency_K": 761, "widest_gap_cm-1": 0, "zero_point_energy_meV_per_atom": 73.8, "vibrational_free_energy_meV_per_atom": {"50 K": 74, "100 K": 73, "200 K": 66, "298 K": 53, "600 K": -23, "1000 K": -177}, "vibrational_entropy_J_per_K_mol_atoms": {"50 K": 0.6, "100 K": 3.0, "200 K": 9.8, "298 K": 16.2, "600 K": 30.8, "1000 K": 42.9}, "isochoric_heat_capacity_J_per_K_mol_atoms": {"50 K": 1.6, "100 K": 6.1, "200 K": 13.8, "298 K": 18.2, "600 K": 22.8, "1000 K": 24.1}, "isochoric_specific_heat_at_298_K_J_per_g_K": 0.5, "mean_on_site_force_constant_N_per_m": {"Pd": 594, "Ti": 236, "O": 234}, "rms_displacement_along_one_axis_at_298_K_Å": null, "rms_displacement_along_one_axis_at_0_K_Å": null, "rms_displacement_by_axis_at_298_K_Å": null}, "ground_state": {"method": "r²SCAN", "program": "dft", "energy_above_hull_meV_per_atom": 26, "magnetic_order": "none"}, "notes_on_the_results": {"notes": ["No mode is imaginary at the wavevectors that were calculated. Between them the interpolation dips to 26i cm⁻¹ in a few modes, which is probably its own error. Calculated directly at q = (1/2, 0, 0), where it gave 26i, the lowest mode is 72 cm⁻¹.", "The zone's boundary is listed only where a wave doubles the cell. The softest mode there has 73% of its kinetic energy on Ti and 27% on O, and moves the atoms mostly along a. Ti moves furthest.", "The spectrum has no gap wider than 6 cm⁻¹.", "The displacements are unsettled and may be far off, and the sums at 50 to 200 K are less sure than the rest, since they rest on the longest waves, which the interpolation makes too soft.", "It's calculated as a metal, without LO–TO splitting, so if the real crystal has a gap, the top of each band of modes may be too low.", "The dispersion's lines are in the reciprocal axes of the conventional cell, and run from Γ up to the wave that doubles the primitive cell. A point with * is interpolated, which is least sure for the lowest branches, and can make a real mode imaginary. Here the interpolation may well make the lowest modes too soft.", "The remaining notes are on the crystal's structure and ground state.", "The ground state's bands, in r²SCAN, touch or overlap only slightly, and that functional can close a real gap."]}, "run_times": {"this_property": ["r²SCAN single point, 2 runs (6 atoms): 10 s (1,440 k-points) and 16 s (1,536 k-points) on 4 vCPUs (AMD EPYC).", "r²SCAN single point, 51 runs: from 11 s (6 atoms, 3,456 k-points) to 72 s (24 atoms, 384 k-points) on 16 vCPUs, summing to 31 min.", "phonopy, phonon spectrum and thermal properties from given force constants (6 atoms): 2 s on 4 vCPUs (Intel Xeon).", "phonopy, phonon density of states from given force constants (6 atoms): 2 s on 4 vCPUs (Intel Xeon).", "phonopy, phonon dispersion from given force constants (6 atoms): 1 s on 4 vCPUs (Intel Xeon).", "Together these used 8.3 vCPU-hours."]}}